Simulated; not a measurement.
{"material": "amorphous SiO₂/largely crystalline HfO₂ with an oxide layer of 75% Ga and 25% Y", "family": "dipole layers between amorphous silica and largely crystalline hafnia", "design": {"dopant": "Ga", "codopant": "Y", "share": 25}, "added_cations_1e14_per_cm2": {"Ga": 5.44, "Y": 1.81}, "method": "Learned potentials made this structure. NEP89 quenched the two films, and PET-MAD relaxed them, and then, with every mass set to 25 u, melted the middle of the stack at 5000 K, held it at 3200 K for 4.5 ps, cooled it to 1400 K in 9 ps and then to 100 K, and relaxed it. r²SCAN at 500 eV (PAW, Γ point, dipole correction) then relaxed it for up to 12 steps, towards 0.12 eV/Å. Atoms tagged 0 stayed where the potentials put them, and those tagged 2 moved as one body. The undoped stacks' and crystalline oxides' values were calculated beforehand in the DFT code, with the same PAW files. A threshold shift is the vacuum step of a blank, which is the same stack with a layer of HfO₂, less this stack's.", "check_against_measurements": "This method missed its check: for six elements, differences between mean shifts were 0.32 V off, where 0.25 was allowed and predicting no change gives 0.44. That supports a large change's direction, and not its size. The other quantities are unchecked. No measured shift was compared for Ga. Measured with Y alone, in other stacks: −0.14 V for 0.1 nm of its oxide, and −0.22 V for 0.7 nm (Zheng et al., IEEE Transactions on Electron Devices, 2022).", "limits": "There is no silicon channel, gate metal or fixed charge, and the layer was put at the interface by hand. The potentials have no explicit long-range electrostatics. PET-MAD's energies favour large dipoles more than r²SCAN's do, so it probably exaggerates differences between layers. The slab's free faces can set its gap. The melt's height is fixed by an assumed volume for each oxide, which the added thickness mostly repeats.", "note": "This is one small glass. Its step scatters from glass to glass by 0.6 to 1.2 V, depending on the layer, so only the mean of many is a prediction. A state's shares are as the DFT code divides it among the atoms, and another division would give other shares.", "zero_of_the_shifts": "The blank only adds HfO₂ to HfO₂, which should shift nothing, yet its vacuum step lies 0.26 ± 0.05 V from that of the stack with no layer, for an unknown cause. So the zero of these shifts is unsure by about that much, and those from the blank were mostly more negative than the measured ones. This layer's mean shift is negative from the blank and positive from the stack with no layer, so the calculation doesn't show which way it moves a threshold.", "threshold_shift_of_all_cells_V": {"mean": -0.03, "standard_error": 0.063, "cells": 128, "mean_from_the_stack_with_no_layer": 0.234}, "r2SCAN": {"vacuum_step_hafnia_less_silica_eV": 0.021, "slab_gap_eV": 3.792, "highest_filled_state_shares": {"Si": 0.0, "O": 0.95, "Hf": 0.01, "Ga": 0.04, "Y": 0.0}, "lowest_empty_state_shares": {"Si": 0.23, "O": 0.62, "Hf": 0.02, "Ga": 0.13, "Y": 0.01}, "threshold_shift_V": -0.642, "largest_force_left_eV_per_angstrom": 0.069, "dopants": {"Ga": {"effective_coordination_number": 3.89, "oxygen_bond_angstrom": 1.866, "share_of_its_oxygens_on_Si": 0.41, "share_of_its_oxygens_on_Hf": 0.55}, "Y": {"effective_coordination_number": 5.22, "oxygen_bond_angstrom": 2.239, "share_of_its_oxygens_on_Si": 0.54, "share_of_its_oxygens_on_Hf": 0.46}}, "Si_O_Si_bridges": 43, "oxygens_on_one_Si": 10, "O_O_bonds": 0}, "structure_from_the_learned_potentials": {"cell_angstrom": [10.5, 10.5, 29.0], "elements": "Si O O Si Si O O O O Si O O O Si O Si O Si O O O O Si O Si Si Si Si O O Si O O O Si Si Si Si O O O O Si O O O Si O O O O O O O O Si O O O O O O O O O Si O Si O Si O Si O O O Hf O O Hf O Hf Hf Hf O O Hf Hf O Hf O O O Hf O Hf O O O O O Hf Hf O O Hf O Hf O O O O O O Hf Hf O O Hf O O O O O Hf O Hf O O O Hf O Hf O O O Hf Hf O O Hf O O O O O Ga O O Y Y O O Ga O Ga O O O O Ga O Ga Ga O", "tags": "01111010111010101101110001110011001101001000010100111111110111100010000121221121212121122221121111212221221111211112212212112222221221121211212111111111111111111111", "positions_angstrom": [[6.169, 8.598, 8.562], [0.209, 9.827, 12.632], [10.086, 3.101, 9.922], [10.346, 8.521, 11.838], [9.448, 4.333, 13.921], [3.147, 6.063, 6.803], [3.498, 6.547, 11.067], [7.966, 6.501, 6.059], [5.343, 8.068, 9.861], [7.161, 8.882, 16.528], [10.246, 3.441, 15.029], [3.481, 0.656, 8.222], [5.575, 4.222, 16.166], [1.668, 5.991, 7.493], [8.894, 7.98, 12.714], [1.436, 3.488, 6.194], [8.622, 0.967, 9.913], [3.533, 10.41, 12.454], [7.749, 8.847, 8.753], [4.375, 2.876, 11.817], [5.707, 0.895, 10.144], [1.123, 7.534, 11.59], [9.06, 3.06, 6.539], [9.16, 4.525, 7.184], [2.323, 1.757, 8.41], [0.305, 3.733, 11.239], [6.268, 4.328, 14.664], [1.886, 6.472, 10.612], [2.502, 4.258, 5.181], [5.231, 5.897, 5.403], [8.73, 7.808, 9.47], [7.027, 1.816, 11.953], [0.892, 1.212, 8.932], [1.892, 6.64, 8.973], [7.245, 0.717, 10.77], [2.968, 2.407, 11.142], [6.396, 6.218, 6.547], [7.483, 8.143, 11.837], [6.425, 4.864, 7.484], [9.197, 1.808, 7.573], [9.652, 3.833, 12.387], [5.918, 7.503, 7.402], [6.14, 3.351, 6.907], [2.119, 2.193, 6.858], [5.834, 2.175, 7.976], [2.932, 2.78, 9.543], [3.899, 4.96, 5.83], [7.322, 9.706, 11.435], [10.445, 3.09, 5.599], [4.702, 3.563, 6.158], [3.809, 8.958, 11.85], [4.934, 0.595, 13.033], [1.041, 5.124, 10.854], [2.941, 0.787, 11.25], [7.891, 4.559, 14.409], [5.562, 2.086, 12.643], [5.953, 2.926, 13.937], [9.833, 8.66, 10.284], [7.493, 2.953, 6.024], [5.488, 5.554, 13.969], [0.868, 8.249, 14.98], [7.792, 7.111, 10.616], [3.63, 2.108, 15.055], [9.209, 6.753, 8.391], [0.376, 6.528, 6.572], [5.028, 0.92, 8.641], [8.76, 9.093, 16.711], [9.854, 1.72, 9.055], [5.696, 10.062, 8.141], [9.309, 6.097, 6.942], [1.32, 4.409, 7.553], [4.609, 7.733, 11.24], [7.4, 10.16, 22.002], [7.452, 0.37, 18.428], [2.146, 2.425, 23.767], [5.65, 3.796, 22.292], [7.383, 5.868, 18.114], [0.03, 0.768, 15.279], [3.902, 6.38, 23.395], [2.316, 6.244, 19.988], [2.15, 3.795, 22.294], [5.57, 10.037, 18.565], [9.149, 9.046, 22.295], [3.937, 0.696, 18.052], [5.653, 5.234, 23.818], [7.439, 2.007, 19.743], [0.482, 7.181, 19.685], [7.398, 7.634, 21.81], [0.402, 6.381, 23.395], [0.397, 7.633, 21.81], [9.15, 7.676, 23.768], [5.627, 8.785, 20.183], [2.145, 9.974, 18.501], [5.652, 10.485, 23.817], [2.382, 4.825, 18.465], [1.108, 8.08, 17.955], [9.112, 6.196, 19.895], [9.182, 3.485, 20.172], [2.147, 7.675, 23.77], [9.584, 5.681, 16.598], [2.149, 9.045, 22.296], [7.402, 6.381, 23.394], [3.895, 7.633, 21.811], [5.594, 1.012, 19.988], [0.4, 1.132, 23.392], [0.4, 10.159, 22.004], [0.253, 1.996, 19.691], [5.719, 6.2, 20.002], [2.133, 1.031, 19.863], [10.134, 2.837, 17.882], [0.396, 2.383, 21.808], [4.08, 8.15, 15.095], [0.292, 0.326, 18.27], [9.056, 4.692, 18.402], [7.417, 7.283, 19.663], [9.15, 10.484, 23.818], [3.893, 2.383, 21.809], [5.764, 4.712, 18.478], [0.402, 4.91, 22.005], [2.151, 10.484, 23.818], [2.196, 3.519, 20.03], [5.647, 2.426, 23.763], [2.29, 9.941, 16.425], [3.999, 7.344, 19.712], [2.153, 5.233, 23.819], [3.9, 1.132, 23.393], [9.147, 2.426, 23.764], [3.9, 4.909, 22.004], [5.648, 7.676, 23.766], [9.15, 3.797, 22.292], [7.366, 3.343, 18.25], [7.401, 1.132, 23.391], [3.899, 10.159, 22.004], [9.155, 0.93, 20.121], [4.032, 3.387, 18.084], [5.649, 9.047, 22.294], [3.876, 2.103, 19.706], [7.395, 2.385, 21.807], [5.575, 3.536, 20.154], [2.389, 7.891, 16.275], [9.151, 5.235, 23.818], [9.166, 8.68, 19.817], [7.401, 4.912, 22.002], [3.848, 8.625, 18.122], [10.315, 5.706, 14.095], [0.641, 4.954, 15.852], [2.132, 5.902, 16.324], [1.812, 3.481, 16.672], [9.38, 7.372, 15.231], [4.105, 0.149, 15.519], [5.949, 7.648, 12.378], [7.064, 7.845, 15.23], [3.777, 3.351, 16.236], [1.579, 2.886, 11.815], [9.131, 10.054, 18.543], [0.5, 5.369, 18.624], [6.064, 10.058, 16.358], [4.074, 5.924, 18.156], [6.695, 8.297, 17.975], [0.366, 2.149, 16.315], [2.142, 8.781, 20.191], [5.475, 7.263, 14.44], [0.909, 10.042, 14.357], [2.658, 10.307, 13.775]]}, "structure_after_r2SCAN": {"cell_angstrom": [10.5, 10.5, 29.0], "elements": "Si O O Si Si O O O O Si O O O Si O Si O Si O O O O Si O Si Si Si Si O O Si O O O Si Si Si Si O O O O Si O O O Si O O O O O O O O Si O O O O O O O O O Si O Si O Si O Si O O O Hf O O Hf O Hf Hf Hf O O Hf Hf O Hf O O O Hf O Hf O O O O O Hf Hf O O Hf O Hf O O O O O O Hf Hf O O Hf O O O O O Hf O Hf O O O Hf O Hf O O O Hf Hf O O Hf O O O O O Ga O O Y Y O O Ga O Ga O O O O Ga O Ga Ga O", "tags": "01111010111010101101110001110011001101001000010100111111110111100010000121221121212121122221121111212221221111211112212212112222221221121211212111111111111111111111", "positions_angstrom": [[6.169, 8.598, 8.562], [0.272, 9.855, 12.599], [10.103, 3.115, 9.889], [10.384, 8.555, 11.814], [9.531, 4.385, 13.864], [3.147, 6.063, 6.803], [3.52, 6.56, 11.069], [7.966, 6.501, 6.059], [5.358, 8.048, 9.846], [7.304, 8.978, 16.408], [10.367, 3.493, 14.938], [3.481, 0.656, 8.222], [5.675, 4.305, 16.089], [1.668, 5.991, 7.493], [8.938, 8.019, 12.681], [1.436, 3.488, 6.194], [8.636, 0.963, 9.895], [3.599, 10.453, 12.391], [7.749, 8.847, 8.753], [4.405, 2.929, 11.773], [5.721, 0.894, 10.13], [1.145, 7.55, 11.562], [9.06, 3.06, 6.539], [9.16, 4.525, 7.184], [2.323, 1.757, 8.41], [0.329, 3.741, 11.21], [6.366, 4.396, 14.597], [1.91, 6.48, 10.614], [2.502, 4.258, 5.181], [5.231, 5.897, 5.403], [8.75, 7.823, 9.467], [7.062, 1.877, 11.89], [0.892, 1.212, 8.932], [1.892, 6.64, 8.973], [7.26, 0.738, 10.757], [2.999, 2.442, 11.11], [6.396, 6.218, 6.547], [7.521, 8.176, 11.826], [6.425, 4.864, 7.484], [9.197, 1.808, 7.573], [9.668, 3.845, 12.334], [5.918, 7.503, 7.402], [6.14, 3.351, 6.907], [2.119, 2.193, 6.858], [5.834, 2.175, 7.976], [2.943, 2.81, 9.504], [3.899, 4.96, 5.83], [7.348, 9.735, 11.424], [10.445, 3.09, 5.599], [4.702, 3.563, 6.158], [3.849, 9.0, 11.783], [5.004, 0.641, 12.957], [1.073, 5.128, 10.836], [3.004, 0.824, 11.18], [7.986, 4.615, 14.374], [5.606, 2.149, 12.599], [6.045, 3.004, 13.86], [9.861, 8.682, 10.255], [7.493, 2.953, 6.024], [5.604, 5.621, 13.886], [0.984, 8.28, 14.906], [7.823, 7.128, 10.614], [3.771, 2.183, 14.948], [9.209, 6.753, 8.391], [0.376, 6.528, 6.572], [5.028, 0.92, 8.641], [8.903, 9.18, 16.583], [9.854, 1.72, 9.055], [5.696, 10.062, 8.141], [9.309, 6.097, 6.942], [1.32, 4.409, 7.553], [4.637, 7.743, 11.236], [7.556, 10.253, 21.881], [7.605, 0.469, 18.304], [2.303, 2.517, 23.646], [5.807, 3.889, 22.171], [7.524, 5.965, 17.986], [0.113, 0.842, 15.182], [4.058, 6.472, 23.274], [2.464, 6.335, 19.888], [2.306, 3.887, 22.173], [5.72, 10.138, 18.443], [9.306, 9.139, 22.174], [4.076, 0.789, 17.925], [5.809, 5.327, 23.697], [7.591, 2.099, 19.629], [0.619, 7.262, 19.586], [7.555, 7.727, 21.689], [0.558, 6.474, 23.274], [0.553, 7.726, 21.689], [9.306, 7.768, 23.647], [5.771, 8.88, 20.053], [2.289, 10.071, 18.386], [5.808, 10.577, 23.696], [2.516, 4.92, 18.386], [1.264, 8.148, 17.856], [9.246, 6.279, 19.789], [9.336, 3.57, 20.054], [2.303, 7.767, 23.649], [9.748, 5.718, 16.486], [2.305, 9.138, 22.175], [7.558, 6.474, 23.273], [4.051, 7.726, 21.69], [5.745, 1.103, 19.862], [0.556, 1.224, 23.271], [0.556, 10.252, 21.883], [0.401, 2.086, 19.591], [5.86, 6.295, 19.874], [2.279, 1.122, 19.742], [10.251, 2.923, 17.788], [0.552, 2.476, 21.687], [4.206, 8.238, 15.01], [0.442, 0.43, 18.123], [9.19, 4.784, 18.297], [7.562, 7.374, 19.546], [9.306, 10.577, 23.697], [4.05, 2.476, 21.688], [5.902, 4.812, 18.365], [0.558, 5.003, 21.884], [2.307, 10.576, 23.698], [2.342, 3.609, 19.926], [5.804, 2.519, 23.642], [2.389, 10.004, 16.296], [4.141, 7.445, 19.594], [2.309, 5.326, 23.698], [4.057, 1.225, 23.272], [9.304, 2.519, 23.643], [4.057, 5.002, 21.884], [5.804, 7.768, 23.645], [9.307, 3.89, 22.171], [7.502, 3.441, 18.142], [7.557, 1.225, 23.27], [4.056, 10.252, 21.884], [9.309, 1.008, 19.997], [4.157, 3.486, 17.985], [5.806, 9.14, 22.173], [4.025, 2.189, 19.595], [7.552, 2.478, 21.686], [5.72, 3.626, 20.03], [2.529, 7.941, 16.205], [9.308, 5.327, 23.697], [9.323, 8.765, 19.673], [7.557, 5.004, 21.881], [3.985, 8.724, 17.986], [10.404, 5.754, 13.967], [0.803, 4.983, 15.738], [2.284, 5.955, 16.144], [1.935, 3.529, 16.58], [9.508, 7.405, 15.155], [4.219, 0.22, 15.438], [5.982, 7.694, 12.346], [7.193, 7.908, 15.137], [3.87, 3.41, 16.152], [1.603, 2.889, 11.78], [9.283, 10.15, 18.413], [0.642, 5.468, 18.514], [6.207, 10.15, 16.23], [4.196, 6.037, 18.028], [6.842, 8.395, 17.856], [0.459, 2.196, 16.242], [2.303, 8.876, 20.066], [5.589, 7.319, 14.398], [1.01, 10.079, 14.333], [2.729, 10.377, 13.706]]}, "run_times": ["melt and quench of 2 cells with the learned potential PET-MAD, 64 runs (164 atoms): 2,656 to 9,174 s each on 4 vCPUs (AMD EPYC, Intel Xeon).", "r²SCAN relaxation, 128 runs (164 atoms): 116 to 869 s each on 16 vCPUs (AMD EPYC, Intel Xeon).", "HSE06 single point, 4 runs (164 atoms): 796 to 1,583 s each on 16 vCPUs (Intel Xeon)."]}